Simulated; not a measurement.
{"guest": "N", "face": "TaSi₂(10-12)", "about": "N in place of Ta, from the face inwards. That bears on whether it gathers at the face of a growing film of TaSi2, or is buried in it. The face was cut from the crystal with a = 4.80, c = 6.59 Å, with Si outermost.", "method": "Plane-wave PAW DFT in VASP 6.6.1, with its usual datasets at 450 eV. rev-vdW-DF2 made the structures, from the proposals of the learned potential PET-MAD. RPBE, BEEF-vdW and r²SCAN+rVV10 are single points on those, with all lengths scaled to each one's own lattice. The face is an ideal one, in a small cell with no other defect, and energies are electronic unless they say otherwise. The slab is Ta24Si52, 10.2 Å thick with its lowest 24 atoms held, in a cell of 1.02 nm² by 23.9 Å. Its k-mesh is 2×2 shifted for structures and 4×3 shifted for energies, which are extrapolated from a Gaussian smearing of 0.2 eV, and have a dipole correction. The slab's runs have no spin, and each state was tested for a magnet from one start in rev-vdW-DF2. As the clean slab relaxed, an atom moved by 0.37 Å from the ideal cut. Against rev-vdW-DF2's, lengths are +0.6% in RPBE, +0.0% in BEEF-vdW, -0.5% in r²SCAN+rVV10. The guest is counted from NH3 less 3/2 H2, in the gas, and the atom that it replaces from solid Ta, which needn't be in equilibrium with this compound.", "search": "One Ta atom was replaced in each of 4 of its planes. At each site, PET-MAD relaxed 32 starts up to 1.5 Å off the site, and DFT the lowest one or two that stayed within 2.4 Å of it and left the other atoms on theirs. Any structure in which whole planes of the film had slid was set aside, even if lower, since these values are for the unfaulted film. The guest may be lower between the atoms, on top of the face, or where a neighbour has filled the site, none of which is sought here, and nor is any barrier.", "known_errors": ["Our check against measurements, mostly quoted ones, had only lone atoms in pure metals, with no halogen and only two on a lattice site. It added the interstitials' zero-point energies. For the deepest H's energy against the enthalpy of solution in the bulk, in 14 cases (H), rev-vdW-DF2 was off by a mean 0.11 eV (24% of their mean size), and by 21% in the changes between them, which met our mark. The first figure is 42% in RPBE, 52% in BEEF-vdW and 23% in r²SCAN+rVV10. For the face's state against the deepest, beside the enthalpy of segregation, in 15 cases (C, S, Si and H), rev-vdW-DF2 was off by a mean 0.29 eV (23% of their mean size), and by 56% in the changes between them, which missed our mark. The first figure is 25% in RPBE, 25% in BEEF-vdW and 30% in r²SCAN+rVV10. Those on a lattice site were off by 0.70 eV (50%) and 0.75 eV (79%), against measurements that we had marked beforehand as weak.", "In random samples, the differences between a case's states and tops moved by a mean 0.01 eV (1% of their mean size) and at most 0.10 eV, in 174 cases, with two more k-points each way in rev-vdW-DF2. Lone atoms' formation energies then moved by a mean 0.01 eV (1% of their mean size) and at most 0.14 eV, in 171 cases. The Bader charges' grid wasn't tested.", "Our DFT code, a second code with its own datasets, differed on the energies between states and tops by a mean 0.02 eV (1% of their mean size) and at most 0.14 eV, in 122 cases, and in r²SCAN+rVV10 by a mean 0.02 eV (1% of their mean size) and at most 0.15 eV, in 122 cases. It didn't repeat the formation energies.", "On lattice sites, a larger slab moved those differences in rev-vdW-DF2 by a mean 0.11 eV (13% of their mean size) and at most 0.53 eV, in 18 cases, and the formation energies by a mean 0.09 eV (5% of their mean size) and at most 0.59 eV, in 20 cases.", "Between the atoms, a larger slab moved those differences in rev-vdW-DF2 by a mean 0.08 eV (4% of their mean size) and at most 0.37 eV, in 9 cases, and the formation energies by a mean 0.05 eV (4% of their mean size) and at most 0.20 eV, in 9 cases.", "With three times the starts, on the same potential, 1 of 119 states and 1 of 15 tops were new or over 0.05 eV lower."], "sites": [{"site_under_the_outermost_atoms_Å": 0.8, "the_guest_lies": "beside or over the vacancy, rather than in it", "formation_energy_eV": {"rev-vdW-DF2": 2.94, "RPBE": 3.35, "BEEF-vdW": 3.1, "r²SCAN+rVV10": 3.23, "range": "0.41 eV, 13% of their mean size", "signs": "agree"}, "energy_over_that_at_4.2_Å_eV": {"rev-vdW-DF2": -1.83, "RPBE": -1.91, "BEEF-vdW": -2.06, "r²SCAN+rVV10": -2.05, "range": "0.23 eV, 12% of their mean size", "signs": "agree"}, "in_rev-vdW-DF2": {"move_off_the_site_Å": 1.55, "height_over_the_clean_face's_outermost_atoms_Å": -1.32, "nearest_neighbours_Å": {"Si": [1.79, 1.8], "Ta": [1.98]}, "bader_charge_e": -1.88, "largest_move_of_a_film_atom_Å": 1.41, "it_and_its_neighbours_Å": "N 0.00 0.00 -1.32; Si 1.74 0.03 -1.75; Si -0.67 0.74 -2.82; Ta -0.80 -1.80 -1.08"}}, {"site_under_the_outermost_atoms_Å": 1.2, "the_guest_lies": "beside or over the vacancy, rather than in it", "formation_energy_eV": {"rev-vdW-DF2": 3.09, "RPBE": 3.61, "BEEF-vdW": 3.4, "r²SCAN+rVV10": 3.57, "range": "0.52 eV, 15% of their mean size", "signs": "agree"}, "energy_over_that_at_4.2_Å_eV": {"rev-vdW-DF2": -1.68, "RPBE": -1.65, "BEEF-vdW": -1.75, "r²SCAN+rVV10": -1.71, "range": "0.10 eV, 6% of their mean size", "signs": "agree"}, "in_rev-vdW-DF2": {"move_off_the_site_Å": 1.39, "height_over_the_clean_face's_outermost_atoms_Å": -0.82, "nearest_neighbours_Å": {"Si": [1.79, 1.89, 1.96, 2.0]}, "bader_charge_e": -2.21, "largest_move_of_a_film_atom_Å": 0.63, "it_and_its_neighbours_Å": "N 0.00 0.00 -0.82; Si -1.47 -0.82 -0.22; Si 0.42 -1.37 -2.05; Si -1.14 1.07 -2.01; Si 0.31 1.87 -0.17"}}, {"site_under_the_outermost_atoms_Å": 3.3, "the_guest_lies": "beside or over the vacancy, rather than in it", "formation_energy_eV": {"rev-vdW-DF2": 4.05, "RPBE": 4.55, "BEEF-vdW": 4.42, "r²SCAN+rVV10": 4.52, "range": "0.50 eV, 11% of their mean size", "signs": "agree"}, "energy_over_that_at_4.2_Å_eV": {"rev-vdW-DF2": -0.72, "RPBE": -0.71, "BEEF-vdW": -0.74, "r²SCAN+rVV10": -0.76, "range": "0.05 eV, 7% of their mean size", "signs": "agree"}, "in_rev-vdW-DF2": {"move_off_the_site_Å": 1.4, "height_over_the_clean_face's_outermost_atoms_Å": -2.56, "nearest_neighbours_Å": {"Si": [1.81, 1.82, 1.95]}, "bader_charge_e": -2.12, "largest_move_of_a_film_atom_Å": 0.81, "it_and_its_neighbours_Å": "N 0.00 0.00 -2.56; Si -0.20 -1.21 -1.23; Si -0.30 1.40 -1.44; Si 1.95 0.04 -2.48"}}, {"site_under_the_outermost_atoms_Å": 4.2, "the_guest_lies": "beside or over the vacancy, rather than in it", "formation_energy_eV": {"rev-vdW-DF2": 4.77, "RPBE": 5.26, "BEEF-vdW": 5.15, "r²SCAN+rVV10": 5.28, "range": "0.51 eV, 10% of their mean size", "signs": "agree"}, "in_rev-vdW-DF2": {"move_off_the_site_Å": 1.45, "height_over_the_clean_face's_outermost_atoms_Å": -3.29, "nearest_neighbours_Å": {"Si": [1.83, 1.86, 1.91]}, "bader_charge_e": -2.03, "largest_move_of_a_film_atom_Å": 0.47, "it_and_its_neighbours_Å": "N 0.00 0.00 -3.29; Si 0.18 -1.29 -2.00; Si 0.28 -0.90 -4.89; Si -1.91 0.01 -3.30"}}], "doubts": ["Some of these results are doubtful; see the notes after them."], "notes_on_the_results": {"doubts": ["The state at 0.8 Å has one of the film's atoms 1.4 Å off its site, so its energy includes that rearrangement.", "The state at 0.8 Å isn't the lowest that was found. A structure with one of the film's atoms moved by over 1.5 Å lies 0.74 eV lower, in rev-vdW-DF2 on the structures' mesh, and such structures weren't sought for themselves."]}, "run_times": ["rev-vdW-DF2 single points on a crystal at several volumes in VASP, 2 runs (1 to 9 atoms): 398 to 716 s each on 16 vCPUs (AMD EPYC).", "RPBE single points on a crystal at several volumes in VASP, 2 runs (1 to 9 atoms): 25 to 119 s each on 16 vCPUs (AMD EPYC).", "BEEF-vdW single points on a crystal at several volumes in VASP, 2 runs (1 to 9 atoms): 386 to 758 s each on 16 vCPUs (AMD EPYC).", "r²SCAN+rVV10 single points on a crystal at several volumes in VASP, 2 runs (1 to 9 atoms): 97 to 454 s each on 16 vCPUs (AMD EPYC).", "a search with the learned potential PET-MAD, 5 runs (76 atoms): 60 to 98 s each on 16 vCPUs (AMD EPYC, Intel Xeon).", "rev-vdW-DF2 relaxation of a slab in VASP, with the learned potential PET-MAD choosing the steps, 12 runs (76 atoms): 352 to 1,867 s each on 16 vCPUs (AMD EPYC, Intel Xeon).", "rev-vdW-DF2 single point on a slab in VASP, with Bader's charges by critic2, 5 runs (76 atoms): 493 to 624 s each on 16 vCPUs (AMD EPYC, Intel Xeon).", "RPBE, BEEF-vdW and r²SCAN+rVV10 single points on a slab in VASP, 5 runs (76 atoms): 1,744 to 3,781 s each on 16 vCPUs (AMD EPYC, Intel Xeon).", "rev-vdW-DF2 test for spin in VASP, 5 runs (76 atoms): 607 to 972 s each on 16 vCPUs (AMD EPYC, Intel Xeon).", "rev-vdW-DF2 relaxation of a molecule, and its single points in four functionals, in VASP, 2 runs (2 to 4 atoms): 132 to 197 s each on 16 vCPUs (AMD EPYC, Intel Xeon)."]}